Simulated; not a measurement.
{"formula": "EuNiH3", "space_group": "Pm-3m", "property": "Mössbauer parameters", "of": {"nucleus": "151Eu"}, "method": {"name": "r²SCAN", "program": "dft", "known_error": "In our tests its isomer shifts missed 26 measured ones by 1.3 mm/s on average, of a range of 14."}, "notes": ["The parameters are for atoms at rest. Velocities are for the γ ray of 21.54 keV.", "The isomer shift is against EuF₃, from the density at the nucleus by a straight line that is fitted to the measured shifts of 26 sites. It spreads the shifts of Eu(II) about half as widely again as they are measured. For Eu(III) it has held only in oxides and a fluoride. Beside Cl and Br, r²SCAN left that ion partly divalent, and its shift 4 mm/s too low.", "In a metal, Eu that is really trivalent or of intermediate valence can come out too nearly divalent, with a shift that is several mm/s too low.", "The remaining notes are on the crystal's structure and ground state.", "r²SCAN puts Eu's filled 4f levels too high, which narrows the gap of a compound of divalent Eu or closes it, and its volume can be 5% too small.", "r²SCAN can choose the wrong magnetic order in a metal."], "values": {"sites": {"Eu": {"isomer_shift_mm_per_s": -9.4, "quadrupole_coupling_mm_per_s": 0}}}, "structure": {"cell": {"a": 3.606}, "sites": [["Eu", "1a", 0, 0, 0], ["Ni", "1b", 0.5, 0.5, 0.5], ["H", "3c", 0, 0.5, 0.5]], "relaxed_in": "r²SCAN", "starting_structure": "a calculated one from the Open Quantum Materials Database"}, "ground_state": {"method": "r²SCAN", "program": "dft", "energy_above_hull_meV_per_atom": 20, "magnetic_order": "ferromagnetic"}, "notes_on_the_results": {"notes": ["No hyperfine field is given, since in our tests at Eu and Gd its contact part was 3 to 8 times the whole measured field."]}, "run_times": {"this_property": ["r²SCAN single point with electric field gradients, 2 runs (5 atoms, spin-polarised): 33 s (4,000 k-points) and 57 s (8,788 k-points) on 4 vCPUs (Intel Xeon)."]}}